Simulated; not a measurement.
{"formula": "NbPCl10", "space_group": "P-1", "property": "Bader charges", "method": {"name": "r²SCAN+rVV10, with Bader's analysis of the density", "program": "our DFT code", "known_error": "In our tests on over 100 crystals, our DFT code's and VASP's mean charges of an element differed by 0.01 e in the median, and by about 0.3 e at most, in perchlorates, where our DFT code's match a calculation with all the electrons."}, "notes": ["A Bader charge is not an oxidation state: in a salt it's usually smaller, and in an alloy it also counts how the atoms share the space.", "Our own script averages the atoms' charges, and gives any maximum of the density on a bond between two like atoms of a non-metal or metalloid to those atoms.", "The remaining notes are on the crystal's structure and ground state.", "In a crystal of molecules, the gap in r²SCAN+rVV10 was typically 35 to 45% narrower than by G₀W₀ in our tests."], "values": {"mean_charges_e": {"Nb": 2.47, "P": 3.0, "Cl": -0.55}, "mean_basin_volumes_Å3": {"Nb": 10.7, "P": 5.8, "Cl": 29.2}}, "structure": {"cell": {"a": 6.773, "b": 7.131, "c": 13.283, "alpha": 89.93, "beta": 87.75, "gamma": 105.63}, "sites": [["Nb", "1a", 0, 0, 0], ["Nb", "1b", 0, 0, 0.5], ["P", "2i", 0.3729, 0.5909, 0.24], ["Cl", "2i", 0.0893, 0.0069, 0.3269], ["Cl", "2i", 0.1204, 0.2797, 0.8947], ["Cl", "2i", 0.1063, 0.5209, 0.3111], ["Cl", "2i", 0.1353, 0.8115, 0.8834], ["Cl", "2i", 0.2449, 0.3034, 0.5198], ["Cl", "2i", 0.2509, 0.8335, 0.5357], ["Cl", "2i", 0.3152, 0.0808, 0.0806], ["Cl", "2i", 0.336, 0.5846, 0.0954], ["Cl", "2i", 0.4729, 0.1509, 0.7203], ["Cl", "2i", 0.4764, 0.5954, 0.7233]], "relaxed_in": "r²SCAN+rVV10", "starting_structure": "a measured one from the Crystallography Open Database"}, "ground_state": {"method": "r²SCAN+rVV10", "program": "our DFT code", "energy_above_hull_meV_per_atom": 0, "magnetic_order": "none"}, "notes_on_the_results": {"notes": ["The remaining notes are on the crystal's structure and ground state.", "Its volume ends 7% smaller than in the measured structure from which it began. The calculation leaves out thermal and zero-point expansion."]}, "run_times": {"this_property": ["Our DFT code, r²SCAN+rVV10 single point with Bader charges (24 atoms, 72 k-points): 35 s on 16 vCPUs (AMD EPYC)."]}}